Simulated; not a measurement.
{"material": "Pt₃Sn(111) on Al₂O₃(100) (β-gallia structure)", "family": "metal films on oxides and halides", "design": {"metal": "Pt3Sn(111)", "substrate": "theta-Al2O3(100)"}, "interface": "Pt₃Sn(111) on Al₂O₃(100) (β-gallia structure)", "metal_structure": "L1₂", "model": "A clean film on a clean face, at 0 K. It is strained to a common cell with at least six of its atoms to a layer, and never to a smaller one or a multiple of that, even where the two lattices match, so it usually meets the face at many different sites. The work of adhesion is the work to part them, or twice the metal's surface energy if that is less. The contact angle follows from it by the Young–Dupré equation.", "method": "r²SCAN+rVV10 with PAW at 450 eV, in the DFT code. The learned potential PET-MAD searched for the face's reconstruction and the film's placing, and DFT relaxed the lowest that it found, with the ceramic's lower half held and the film's outer layers rigid. There is no dipole correction. Each material's crystal and surface energy, and an insulator's band edges, were calculated once beforehand, and aren't among this design's timed runs.", "check_against_measurements": {"summary": "The work of adhesion was compared with published wetting, mostly read at second hand (Harding 1970, Ogino 1973, Li 1992, Gladkikh 2015, and others). Nearly all is of liquid drops, whose works were divided by 0.78, the median ratio of the liquids' measured tensions to the calculated surface energies. On 46 pairs, changes were 0.73 J/m² off, against 0.84 for predicting none, but changes of substrate alone were no better than predicting none, and Fe, Co and Ni on silica came out about 1 J/m² too low. So the least change is supported only for a change of metal. A single contact angle, fitted to all pairs, does better, at 0.60. Pairs that reacted in the laboratory were left out, though some are allowed here, such as Ti on MgO. The angle was not scored, and the height and the barrier are unchecked. Three pairs that were found later, on Y₂O₃ and BaTiO₃, were missed by 0.4 to 0.6 J/m², and leave those figures nearly as they are. Only 16 of the listed crystals were compared, so the rest are unchecked, as are films of Sb, Bi and compounds.", "properties": {"work of adhesion": {"bar": "missed, with an error in a change of 0.73 J/m² where at most 0.45 was allowed, and 73% of signs right where 80% were needed", "least_change_taken_as_resolved": "0.8 J/m²"}}, "failed": {"a work of adhesion's change between two substrates": "an error in a change of 0.68 J/m², against a bar of 0.45 and 0.60 for predicting no change"}}, "warnings": ["The film is perfectly ordered, and none of its elements is let gather at a face. Its contact angle is only formal."], "work_of_adhesion_J_per_m2": 0.56, "work_to_part_J_per_m2": 0.56, "work_to_part_before_sides_relax_J_per_m2": 0.61, "work_to_part_by_PET_MAD_J_per_m2": 0.09, "given_back_as_sides_relax_J_per_m2": {"film": 0.01, "ceramic": 0.04}, "contact_angle_degrees": 132, "metal_surface_energy_J_per_m2": 1.71, "ceramic_surface_energy_mean_of_both_faces_J_per_m2": 1.01, "first_layer_above_highest_ceramic_atom_angstrom": 2.89, "first_layer_to_nearest_ceramic_atom": {"Pt–O": {"least_angstrom": 3.02, "mean_angstrom": 3.34, "film_atoms": 12, "film_atoms_near_the_least": 6, "near_means_within_angstrom": 0.35}, "Pt–Al": {"least_angstrom": 3.17, "mean_angstrom": 3.6, "film_atoms": 12, "film_atoms_near_the_least": 6, "near_means_within_angstrom": 0.35}, "Sn–O": {"least_angstrom": 2.72, "mean_angstrom": 2.94, "film_atoms": 4, "film_atoms_near_the_least": 3, "near_means_within_angstrom": 0.35}, "Sn–Al": {"least_angstrom": 3.46, "mean_angstrom": 3.53, "film_atoms": 4, "film_atoms_near_the_least": 4, "near_means_within_angstrom": 0.35}}, "in_the_top_angstrom_of_a_cell_of_the_bare_face": "2 O and 2 Al", "area_angstrom2": 114.1, "film_principal_strains": [0.0352, -0.0104], "angle_as_laid_between_film_shortest_in_plane_bond_and_face_shortest_repeat_degrees": 28.9, "k_mesh": [5, 2, 1], "electron_barrier_with_HSE06_edges_eV": 3.56, "ceramic_HSE06_gap_on_its_mesh_eV": 6.62, "barrier_range_over_the_middle_atoms_eV": 0.29, "barrier_definition": "The bulk's HSE06 conduction edge, lined up on the electrostatic potential at the slab's middle atoms, less the slab's r²SCAN+rVV10 Fermi level. The range is the span of those atoms' line-ups. That span is between single sites of a thin, relaxed slab, and isn't the mean's error. In 173 test designs the innermost atoms alone moved the mean by at most about 0.25 eV.", "bulk_HSE06_and_r2SCAN_edges_seconds_on_16_CPUs": 48, "crystals": ["Al₂O₃ is indexed in C2/m, with a = 11.780 Å, b = 2.905 Å, c = 5.611 Å, β = 104.1°, as DFT relaxed it. It started from the Crystallography Open Database's entry 1200005, which PET-MAD relaxed first.", "Pt₃Sn is indexed in Pm-3m, with a = 4.010 Å, as DFT relaxed it. It started from the Crystallography Open Database's entry 1523555, which PET-MAD relaxed first."], "structure_relaxed_by_PET_MAD": {"cell_angstrom": [[0.0, 5.611, 0.0], [-20.334, 0.0, 0.0], [0.0, 0.0, 30.538]], "elements": ["O", "O", "O", "O", "O", "O", "O", "O", "O", "O", "O", "O", "O", "O", "Al", "Al", "Al", "Al", "Al", "Al", "Al", "Al", "Al", "Al", "Al", "Al", "Al", "Al", "O", "O", "O", "O", "O", "O", "O", "O", "O", "O", "O", "O", "O", "O", "Al", "Al", "Al", "Al", "Al", "Al", "Al", "Al", "Al", "Al", "Al", "Al", "Al", "Al", "O", "O", "O", "O", "O", "O", "O", "O", "O", "O", "O", "O", "O", "O", "O", "O", "O", "O", "O", "O", "O", "O", "O", "O", "O", "O", "O", "O", "Al", "Al", "Al", "Al", "Al", "Al", "Al", "Al", "Al", "Al", "Al", "Al", "Al", "Al", "O", "O", "O", "O", "O", "O", "O", "O", "O", "O", "O", "O", "O", "O", "Al", "Al", "Al", "Al", "Al", "Al", "Al", "Al", "Al", "Al", "Al", "Al", "Al", "Al", "O", "O", "O", "O", "O", "O", "O", "O", "O", "O", "O", "O", "O", "O", "Pt", "Pt", "Pt", "Pt", "Pt", "Pt", "Pt", "Pt", "Pt", "Pt", "Pt", "Pt", "Sn", "Sn", "Sn", "Sn", "Pt", "Pt", "Pt", "Pt", "Pt", "Pt", "Pt", "Pt", "Pt", "Pt", "Pt", "Pt", "Sn", "Sn", "Sn", "Sn", "Pt", "Pt", "Pt", "Pt", "Pt", "Pt", "Pt", "Pt", "Pt", "Pt", "Pt", "Pt", "Sn", "Sn", "Sn", "Sn", "Pt", "Pt", "Pt", "Pt", "Pt", "Pt", "Pt", "Pt", "Pt", "Pt", "Pt", "Pt", "Sn", "Sn", "Sn", "Sn"], "positions_angstrom": [[-17.429, 2.686, 5.5], [-14.524, 2.686, 5.5], [-11.619, 2.686, 5.5], [-8.714, 2.686, 5.5], [-5.81, 2.686, 5.5], [-2.905, 2.686, 5.5], [0.0, 2.686, 5.5], [-17.429, 0.238, 5.529], [-14.524, 0.238, 5.529], [-11.619, 0.238, 5.529], [-8.714, 0.238, 5.529], [-5.81, 0.238, 5.529], [-2.905, 0.238, 5.529], [0.0, 0.238, 5.529], [-15.976, 1.467, 5.748], [-13.072, 1.467, 5.748], [-10.167, 1.467, 5.748], [-7.262, 1.467, 5.748], [-4.357, 1.467, 5.748], [-1.452, 1.467, 5.748], [-18.881, 1.467, 5.748], [-17.429, 4.261, 6.349], [-14.524, 4.261, 6.349], [-11.62, 4.261, 6.349], [-8.715, 4.261, 6.349], [-5.81, 4.261, 6.349], [-2.905, 4.261, 6.349], [-0.0, 4.261, 6.349], [-15.977, 4.24, 7.364], [-13.072, 4.24, 7.364], [-10.167, 4.24, 7.364], [-7.262, 4.24, 7.364], [-4.357, 4.24, 7.364], [-1.453, 4.24, 7.364], [-18.882, 4.24, 7.364], [-15.977, 1.496, 7.562], [-13.072, 1.496, 7.562], [-10.167, 1.496, 7.562], [-7.262, 1.496, 7.562], [-4.357, 1.496, 7.562], [-1.453, 1.496, 7.562], [-18.882, 1.496, 7.562], [-17.429, 1.459, 8.522], [-14.524, 1.459, 8.522], [-11.62, 1.459, 8.522], [-8.715, 1.459, 8.522], [-5.81, 1.459, 8.522], [-2.905, 1.459, 8.522], [-0.0, 1.459, 8.522], [-15.976, 4.338, 9.262], [-13.072, 4.338, 9.262], [-10.167, 4.338, 9.262], [-7.262, 4.338, 9.262], [-4.357, 4.338, 9.262], [-1.452, 4.338, 9.262], [-18.881, 4.338, 9.262], [-17.429, 5.516, 9.298], [-14.524, 5.516, 9.298], [-11.619, 5.516, 9.298], [-8.714, 5.516, 9.298], [-5.81, 5.516, 9.298], [-2.905, 5.516, 9.298], [0.0, 5.516, 9.298], [-17.429, 2.982, 9.436], [-14.524, 2.982, 9.436], [-11.619, 2.982, 9.436], [-8.714, 2.982, 9.436], [-5.81, 2.982, 9.436], [-2.905, 2.982, 9.436], [0.0, 2.982, 9.436], [-15.974, 4.167, 11.2], [-13.074, 4.169, 11.2], [-10.16, 4.17, 11.2], [-7.262, 4.169, 11.2], [-4.354, 4.167, 11.201], [-1.452, 4.167, 11.201], [-18.886, 4.165, 11.202], [-15.974, 1.651, 11.318], [-13.074, 1.654, 11.316], [-10.16, 1.656, 11.316], [-7.26, 1.655, 11.315], [-4.353, 1.655, 11.32], [-1.451, 1.652, 11.318], [-18.884, 1.651, 11.323], [-17.427, 2.822, 11.374], [-14.524, 2.827, 11.374], [-11.619, 2.824, 11.373], [-8.713, 2.828, 11.372], [-5.808, 2.826, 11.372], [-2.902, 2.826, 11.373], [0.001, 2.824, 11.374], [-15.967, 0.092, 12.102], [-13.077, 0.096, 12.1], [-10.154, 0.096, 12.098], [-7.264, 0.096, 12.096], [-4.35, 0.094, 12.095], [-1.447, 0.093, 12.1], [-18.884, 0.09, 12.102], [-17.426, 0.054, 13.068], [-14.523, 0.06, 13.094], [-11.615, 0.066, 13.058], [-8.706, 0.068, 13.091], [-5.807, 0.061, 13.066], [-2.899, 0.056, 13.079], [-0.002, 0.055, 13.09], [-17.428, 2.916, 13.272], [-14.524, 2.922, 13.276], [-11.616, 2.924, 13.268], [-8.707, 2.924, 13.276], [-5.808, 2.922, 13.272], [-2.898, 2.919, 13.279], [-0.006, 2.916, 13.281], [-15.975, 2.897, 14.273], [-13.068, 2.908, 14.269], [-10.164, 2.911, 14.267], [-7.257, 2.907, 14.272], [-4.356, 2.9, 14.27], [-1.452, 2.891, 14.282], [-18.88, 2.891, 14.27], [-17.429, 0.059, 14.89], [-14.516, 0.088, 14.944], [-11.614, 0.113, 14.872], [-8.717, 0.086, 14.937], [-5.799, 0.073, 14.883], [-2.916, 0.1, 14.908], [0.016, 0.089, 14.926], [-15.997, 1.316, 15.112], [-13.064, 1.324, 15.087], [-10.164, 1.331, 15.1], [-7.24, 1.329, 15.127], [-4.364, 1.316, 15.09], [-1.453, 1.31, 15.117], [-18.871, 1.31, 15.104], [-15.977, 4.464, 15.134], [-13.048, 4.476, 15.13], [-10.177, 4.482, 15.118], [-7.248, 4.477, 15.131], [-4.353, 4.471, 15.121], [-1.461, 4.46, 15.167], [-18.881, 4.462, 15.114], [-19.362, 8.5, 18.204], [-34.704, 5.782, 18.172], [-29.62, 8.613, 18.24], [-24.375, 5.627, 18.144], [-21.995, 7.258, 18.18], [-37.255, 4.514, 18.191], [-32.134, 7.101, 18.201], [-27.027, 4.493, 18.159], [-19.577, 5.702, 18.162], [-34.705, 8.59, 18.236], [-29.598, 5.801, 18.173], [-24.655, 8.439, 18.222], [-21.956, 4.347, 17.954], [-37.193, 7.276, 18.024], [-32.186, 4.304, 18.054], [-27.16, 7.256, 17.997], [-21.148, 5.763, 20.449], [-36.403, 8.588, 20.445], [-31.258, 5.75, 20.468], [-26.247, 8.618, 20.463], [-23.626, 4.293, 20.456], [-18.538, 7.093, 20.451], [-33.787, 4.396, 20.466], [-28.702, 7.177, 20.465], [-21.08, 8.587, 20.451], [-36.333, 5.799, 20.469], [-31.302, 8.577, 20.454], [-26.142, 5.83, 20.422], [-23.643, 7.12, 20.379], [-18.566, 4.332, 20.38], [-33.809, 7.187, 20.387], [-28.715, 4.402, 20.381], [-22.75, 8.578, 22.723], [-38.0, 5.773, 22.723], [-32.917, 8.578, 22.723], [-27.833, 5.773, 22.723], [-20.208, 4.37, 22.723], [-35.458, 7.176, 22.723], [-30.375, 4.37, 22.723], [-25.292, 7.176, 22.723], [-22.75, 5.773, 22.723], [-38.0, 8.578, 22.723], [-32.917, 5.773, 22.723], [-27.833, 8.578, 22.723], [-20.208, 7.176, 22.723], [-35.458, 4.37, 22.723], [-30.375, 7.176, 22.723], [-25.292, 4.37, 22.723], [-19.361, 8.578, 25.038], [-34.611, 5.773, 25.038], [-29.528, 8.578, 25.038], [-24.444, 5.773, 25.038], [-21.903, 7.176, 25.038], [-37.153, 4.37, 25.038], [-32.069, 7.176, 25.038], [-26.986, 4.37, 25.038], [-19.361, 5.773, 25.038], [-34.611, 8.578, 25.038], [-29.528, 5.773, 25.038], [-24.444, 8.578, 25.038], [-21.903, 4.37, 25.038], [-37.153, 7.176, 25.038], [-32.069, 4.37, 25.038], [-26.986, 7.176, 25.038]]}, "structure_relaxed_by_DFT": {"cell_angstrom": [[0.0, 5.611, 0.0], [-20.334, 0.0, 0.0], [0.0, 0.0, 30.538]], "elements": ["O", "O", "O", "O", "O", "O", "O", "O", "O", "O", "O", "O", "O", "O", "Al", "Al", "Al", "Al", "Al", "Al", "Al", "Al", "Al", "Al", "Al", "Al", "Al", "Al", "O", "O", "O", "O", "O", "O", "O", "O", "O", "O", "O", "O", "O", "O", "Al", "Al", "Al", "Al", "Al", "Al", "Al", "Al", "Al", "Al", "Al", "Al", "Al", "Al", "O", "O", "O", "O", "O", "O", "O", "O", "O", "O", "O", "O", "O", "O", "O", "O", "O", "O", "O", "O", "O", "O", "O", "O", "O", "O", "O", "O", "Al", "Al", "Al", "Al", "Al", "Al", "Al", "Al", "Al", "Al", "Al", "Al", "Al", "Al", "O", "O", "O", "O", "O", "O", "O", "O", "O", "O", "O", "O", "O", "O", "Al", "Al", "Al", "Al", "Al", "Al", "Al", "Al", "Al", "Al", "Al", "Al", "Al", "Al", "O", "O", "O", "O", "O", "O", "O", "O", "O", "O", "O", "O", "O", "O", "Pt", "Pt", "Pt", "Pt", "Pt", "Pt", "Pt", "Pt", "Pt", "Pt", "Pt", "Pt", "Sn", "Sn", "Sn", "Sn", "Pt", "Pt", "Pt", "Pt", "Pt", "Pt", "Pt", "Pt", "Pt", "Pt", "Pt", "Pt", "Sn", "Sn", "Sn", "Sn", "Pt", "Pt", "Pt", "Pt", "Pt", "Pt", "Pt", "Pt", "Pt", "Pt", "Pt", "Pt", "Sn", "Sn", "Sn", "Sn", "Pt", "Pt", "Pt", "Pt", "Pt", "Pt", "Pt", "Pt", "Pt", "Pt", "Pt", "Pt", "Sn", "Sn", "Sn", "Sn"], "positions_angstrom": [[-17.429, 2.686, 5.5], [-14.524, 2.686, 5.5], [-11.619, 2.686, 5.5], [-8.714, 2.686, 5.5], [-5.81, 2.686, 5.5], [-2.905, 2.686, 5.5], [0.0, 2.686, 5.5], [-17.429, 0.238, 5.529], [-14.524, 0.238, 5.529], [-11.619, 0.238, 5.529], [-8.714, 0.238, 5.529], [-5.81, 0.238, 5.529], [-2.905, 0.238, 5.529], [0.0, 0.238, 5.529], [-15.976, 1.467, 5.748], [-13.072, 1.467, 5.748], [-10.167, 1.467, 5.748], [-7.262, 1.467, 5.748], [-4.357, 1.467, 5.748], [-1.452, 1.467, 5.748], [-18.881, 1.467, 5.748], [-17.429, 4.261, 6.349], [-14.524, 4.261, 6.349], [-11.62, 4.261, 6.349], [-8.715, 4.261, 6.349], [-5.81, 4.261, 6.349], [-2.905, 4.261, 6.349], [-0.0, 4.261, 6.349], [-15.977, 4.24, 7.364], [-13.072, 4.24, 7.364], [-10.167, 4.24, 7.364], [-7.262, 4.24, 7.364], [-4.357, 4.24, 7.364], [-1.453, 4.24, 7.364], [-18.882, 4.24, 7.364], [-15.977, 1.496, 7.562], [-13.072, 1.496, 7.562], [-10.167, 1.496, 7.562], [-7.262, 1.496, 7.562], [-4.357, 1.496, 7.562], [-1.453, 1.496, 7.562], [-18.882, 1.496, 7.562], [-17.429, 1.459, 8.522], [-14.524, 1.459, 8.522], [-11.62, 1.459, 8.522], [-8.715, 1.459, 8.522], [-5.81, 1.459, 8.522], [-2.905, 1.459, 8.522], [-0.0, 1.459, 8.522], [-15.976, 4.338, 9.262], [-13.072, 4.338, 9.262], [-10.167, 4.338, 9.262], [-7.262, 4.338, 9.262], [-4.357, 4.338, 9.262], [-1.452, 4.338, 9.262], [-18.881, 4.338, 9.262], [-17.429, 5.516, 9.298], [-14.524, 5.516, 9.298], [-11.619, 5.516, 9.298], [-8.714, 5.516, 9.298], [-5.81, 5.516, 9.298], [-2.905, 5.516, 9.298], [0.0, 5.516, 9.298], [-17.429, 2.982, 9.436], [-14.524, 2.982, 9.436], [-11.619, 2.982, 9.436], [-8.714, 2.982, 9.436], [-5.81, 2.982, 9.436], [-2.905, 2.982, 9.436], [0.0, 2.982, 9.436], [-15.976, 4.166, 11.197], [-13.077, 4.169, 11.197], [-10.159, 4.168, 11.197], [-7.262, 4.167, 11.196], [-4.354, 4.167, 11.201], [-1.454, 4.167, 11.2], [-18.887, 4.165, 11.201], [-15.976, 1.647, 11.315], [-13.076, 1.651, 11.314], [-10.162, 1.651, 11.313], [-7.262, 1.649, 11.313], [-4.352, 1.651, 11.323], [-1.454, 1.648, 11.319], [-18.888, 1.647, 11.326], [-17.428, 2.818, 11.386], [-14.526, 2.823, 11.385], [-11.62, 2.821, 11.384], [-8.714, 2.823, 11.383], [-5.81, 2.821, 11.384], [-2.902, 2.824, 11.388], [-0.002, 2.822, 11.388], [-15.973, 0.091, 12.111], [-13.084, 0.096, 12.108], [-10.156, 0.094, 12.105], [-7.269, 0.093, 12.104], [-4.352, 0.092, 12.11], [-1.454, 0.092, 12.113], [-18.889, 0.088, 12.116], [-17.429, 0.055, 13.073], [-14.529, 0.06, 13.097], [-11.619, 0.06, 13.053], [-8.709, 0.066, 13.095], [-5.813, 0.059, 13.068], [-2.901, 0.05, 13.093], [-0.011, 0.05, 13.095], [-17.426, 2.912, 13.262], [-14.526, 2.92, 13.268], [-11.617, 2.922, 13.256], [-8.708, 2.917, 13.268], [-5.812, 2.916, 13.264], [-2.897, 2.918, 13.278], [-0.012, 2.914, 13.276], [-15.976, 2.898, 14.274], [-13.068, 2.907, 14.266], [-10.168, 2.905, 14.267], [-7.261, 2.902, 14.274], [-4.36, 2.897, 14.27], [-1.453, 2.888, 14.292], [-18.88, 2.888, 14.266], [-17.434, 0.055, 14.9], [-14.516, 0.089, 14.956], [-11.619, 0.112, 14.869], [-8.728, 0.077, 14.95], [-5.804, 0.067, 14.89], [-2.928, 0.099, 14.933], [0.02, 0.087, 14.938], [-16.003, 1.323, 15.12], [-13.061, 1.32, 15.058], [-10.168, 1.324, 15.082], [-7.244, 1.33, 15.14], [-4.374, 1.311, 15.073], [-1.452, 1.303, 15.11], [-18.873, 1.31, 15.088], [-15.976, 4.467, 15.12], [-13.048, 4.472, 15.125], [-10.187, 4.476, 15.102], [-7.252, 4.474, 15.114], [-4.362, 4.467, 15.109], [-1.464, 4.449, 15.199], [-18.884, 4.461, 15.087], [-19.309, 8.486, 18.138], [-34.655, 5.763, 18.115], [-29.554, 8.583, 18.17], [-24.328, 5.622, 18.091], [-21.975, 7.279, 18.1], [-37.248, 4.533, 18.111], [-32.142, 7.162, 18.126], [-27.02, 4.528, 18.088], [-19.578, 5.68, 18.108], [-34.701, 8.553, 18.178], [-29.617, 5.756, 18.129], [-24.635, 8.427, 18.15], [-21.933, 4.345, 17.912], [-37.161, 7.262, 17.986], [-32.16, 4.342, 18.034], [-27.14, 7.259, 17.976], [-21.152, 5.771, 20.394], [-36.408, 8.597, 20.387], [-31.266, 5.774, 20.414], [-26.243, 8.62, 20.392], [-23.641, 4.282, 20.411], [-18.554, 7.081, 20.403], [-33.805, 4.37, 20.42], [-28.716, 7.148, 20.421], [-21.061, 8.586, 20.387], [-36.317, 5.795, 20.414], [-31.277, 8.587, 20.393], [-26.122, 5.822, 20.37], [-23.623, 7.126, 20.321], [-18.552, 4.334, 20.328], [-33.795, 7.168, 20.352], [-28.702, 4.374, 20.339], [-22.758, 8.574, 22.668], [-38.008, 5.769, 22.668], [-32.925, 8.574, 22.668], [-27.841, 5.769, 22.668], [-20.216, 4.366, 22.669], [-35.466, 7.172, 22.669], [-30.383, 4.366, 22.669], [-25.3, 7.172, 22.669], [-22.758, 5.769, 22.669], [-38.008, 8.574, 22.669], [-32.925, 5.769, 22.669], [-27.841, 8.574, 22.669], [-20.216, 7.172, 22.669], [-35.466, 4.366, 22.669], [-30.383, 7.172, 22.669], [-25.3, 4.366, 22.669], [-19.369, 8.574, 24.983], [-34.619, 5.769, 24.983], [-29.536, 8.574, 24.983], [-24.452, 5.769, 24.983], [-21.911, 7.172, 24.984], [-37.161, 4.366, 24.984], [-32.078, 7.172, 24.984], [-26.994, 4.366, 24.984], [-19.369, 5.769, 24.984], [-34.619, 8.574, 24.984], [-29.536, 5.769, 24.984], [-24.452, 8.574, 24.984], [-21.911, 4.366, 24.984], [-37.161, 7.172, 24.984], [-32.078, 4.366, 24.984], [-26.994, 7.172, 24.984]]}, "run_times": ["search of a film's placings with PET-MAD (204 atoms): 135 s on 16 vCPUs (AMD EPYC).", "r²SCAN+rVV10 relaxation of a slab, 5 runs (64 to 204 atoms): 107 to 474 s each on 16 vCPUs (AMD EPYC, Intel Xeon).", "r²SCAN+rVV10 levels of a slab (204 atoms): 261 s on 16 vCPUs (Intel Xeon)."]}